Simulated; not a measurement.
{"formula": "Ca3RhSn3", "space_group": "C2/m", "property": "relaxed structure and formation energy", "method": {"name": "r²SCAN", "program": "dft", "known_error": "On alloys and other crystals with few anions or none in our tests, it missed measured formation enthalpies by 0.05 eV per atom and volumes by 1.5% on average. Its competing phases and elements may have used any of our builds. Put on one zero, their energies agreed within 0.13 meV per atom in nine of ten, but about one magnetic run in fifty ended in another state."}, "notes": ["A learned potential took the relaxation's first steps, and DFT finished it. No distortion of lower symmetry was looked for, except any that an order of spins or orbitals brings, so the crystal may be unstable against one.", "The values with spin–orbit coupling rest on a further run, with no atom moved. All the others leave it out.", "The hull is built from a list of measured and predicted phases of these elements, in the same method. Most of those were relaxed by a learned potential and then loosely by DFT, which in a few left the potential's cell as it was.", "In our tests the cohesive energies of 22 transition metals missed by 0.4 eV per atom on average, and a compound carries its elements' errors in proportion.", "The states at the Fermi level are averaged over about 0.1 eV.", "A label such as Ca1 counts that element's sites, in the structure's order.", "The formation energy is relative to fcc Ca, fcc Rh and grey Sn.", "Our list of phases has no other structure of this formula, so none was compared.", "r²SCAN puts grey tin, the reference for Sn, about 0.1 eV per atom too far below white tin, the metal (against the real difference in Mehl et al., arXiv:2010.07168). So a metal's formation energy can be about 0.1 eV too high for each Sn atom, as our fit to measured intermetallics also finds, with a wide scatter. That changes its energy above the hull only where elemental Sn is a competing phase."], "values": {"formation_energy_eV_per_atom": -0.748, "energy_above_hull_meV_per_atom": 2, "cohesive_energy_eV_per_atom": 3.82, "band_gap_eV": 0.0, "states_at_fermi_level_per_eV_per_atom": 0.45, "unenhanced_sommerfeld_coefficient_mJ_per_K2_per_mol_of_atoms": 1.06, "density_g_per_cm3": 5.13, "volume_Å3_per_atom": 26.77, "magnetic_order": "none", "formation_energy_with_spin_orbit_eV_per_atom": -0.749, "band_gap_with_spin_orbit_eV": 0.0, "states_at_fermi_level_with_spin_orbit_per_eV_per_atom": 0.45, "dimensions_of_bonding": 3, "is_polar": false, "nearest_neighbours_Å": {"Rh–Sn": 2.64, "Sn–Sn": 2.89, "Ca–Sn": 3.2, "Ca–Rh": 3.22}, "neighbours": {"Ca1": "4 Rh (1 at 3.22, 2 at 3.36 and 1 at 3.52 Å), 7 Sn at 3.22 to 3.49 Å and 4 Ca (1 at 3.71, 1 at 3.84 and 2 at 3.97 Å)", "Ca2": "7 Sn at 3.20 to 3.36 Å and 6 Ca at 3.77 to 4.20 Å", "Ca3": "6 Sn (1 at 3.20, 2 at 3.29 and 3 at 3.31 Å), 2 Rh at 3.33 Å and 6 Ca at 3.77 to 4.14 Å", "Rh": "4 Sn (2 at 2.64, 1 at 2.69 and 1 at 2.72 Å) and 6 Ca at 3.22 to 3.52 Å", "Sn1": "3 Rh (2 at 2.64 and 1 at 2.72 Å), 6 Ca at 3.20 to 3.49 Å and 1 Sn at 3.28 Å", "Sn2": "2 Sn at 2.89 and 2.92 Å and 7 Ca (1 at 3.20, 4 at 3.31 and 2 at 3.36 Å)", "Sn3": "1 Rh at 2.69 Å, 1 Sn at 2.92 Å and 7 Ca at 3.22 to 3.33 Å"}, "shortest_distances_of_other_pairs_Å": {"Rh–Rh": 3.92}, "lowest_mixture_of_other_formulas": [{"formula": "CaSn", "space_group": "Cmcm", "share_of_atoms": 0.571, "formation_energy_eV_per_atom": -0.75, "structure_is_from": "the Materials Project"}, {"formula": "CaRhSn", "space_group": "Pnma", "share_of_atoms": 0.429, "formation_energy_eV_per_atom": -0.751, "structure_is_from": "OQMD"}], "energy_above_that_mixture_meV_per_atom": 2}, "structure": {"cell": {"a": 11.281, "b": 4.629, "c": 15.22, "beta": 109.41}, "sites": [["Ca", "4i", 0.0233, 0, 0.385], ["Ca", "4i", 0.0976, 0, 0.9185], ["Ca", "4i", 0.2411, 0, 0.2372], ["Rh", "4i", 0.2575, 0, 0.6056], ["Sn", "4i", 0.3461, 0, 0.4601], ["Sn", "4i", 0.3834, 0, 0.9223], ["Sn", "4i", 0.4639, 0, 0.7586]], "relaxed_in": "r²SCAN", "before_relaxation": {"source": "a calculated one from the Alexandria database", "space_group": "C2/m", "cell": {"a": 11.303, "b": 4.631, "c": 15.319, "beta": 109.05}, "sites": [["Ca", "4i", 0.0222, 0, 0.3847], ["Ca", "4i", 0.0979, 0, 0.9184], ["Ca", "4i", 0.2406, 0, 0.2378], ["Rh", "4i", 0.2583, 0, 0.6087], ["Sn", "4i", 0.3463, 0, 0.461], ["Sn", "4i", 0.3828, 0, 0.9227], ["Sn", "4i", 0.4668, 0, 0.7598]]}}, "notes_on_the_results": {"notes": ["The relaxed crystal is itself among the listed phases, one from Alexandria.", "No lower state came from starting with parallel or opposed spins."]}, "run_times": {"relaxation_and_ground_state": ["The learned potential PET-MAD, first guess at the structure, which DFT may not use (14 atoms): 16 s on 4 vCPUs (AMD EPYC).", "r²SCAN single point (14 atoms, 36 k-points, spin-polarised): 27 s on 4 vCPUs (AMD EPYC).", "r²SCAN single point, 10 runs: from 9 s (14 atoms, 120 k-points, light settings) to 40 s (28 atoms, 60 k-points, spin-polarised, light settings) on 16 vCPUs (AMD EPYC), summing to 3.5 min.", "r²SCAN relaxation (14 atoms, 120 k-points, 6 steps): 23 s on 16 vCPUs (AMD EPYC).", "r²SCAN single point with band energies (14 atoms, 144 k-points, bands at 178 k-points): 36 s on 16 vCPUs (AMD EPYC).", "r²SCAN single point with density of states (14 atoms, 64 k-points, 512-point k-mesh for the density of states): 20 s on 16 vCPUs (AMD EPYC).", "r²SCAN+SOC single point with density of states (14 atoms, 64 k-points, 512-point k-mesh for the density of states): 85 s on 16 vCPUs (AMD EPYC).", "Together these used 1.7 vCPU-hours."]}}